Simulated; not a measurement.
{"formula": "SmCrTeO6", "space_group": "P-31c", "property": "phonon spectrum", "method": {"name": "harmonic phonons by finite displacements in r²SCAN+U", "program": "Our DFT code for the forces and phonopy 4.13 for the interpolation, with our own scripts for the force constants and sums", "known_error": "In our tests of r²SCAN on magnetic insulators, mostly with a U, the highest optical frequency at Γ, without any longitudinal shift, was typically 1% from the measured one and at worst 35% (17 crystals), and the entropy, which lacks the spins' part, up to 22% too low (4)."}, "notes": ["The force constants are from frozen waves at 6 distinct wavevectors, on a superlattice that is at least 10 Å across.", "Its magnetic state has less symmetry than its space group, as has any distortion that comes with it, which can split modes, and where it makes two kinds of one named point, the softer is listed.", "The LO–TO splitting is from Born charges and ε∞ found by perturbation theory in our DFT code with PBEsol+U, on the crystal as relaxed in PBEsol+U, with a U of 2.8 eV on Cr, so the longitudinal modes and the highest frequency are less sure than the rest.", "The sums over the modes are given whether or not the crystal survives to each temperature, and leave out anharmonicity, thermal expansion and the spins' part.", "The sums also lack the part of the 4f electrons that are held in the core.", "An instability between the calculated wavevectors could be missed, as could a weak one to a uniform strain.", "The Debye temperature is that of a Debye spectrum with the same mean frequency, and can lie far from the usual one, which rests on the sound waves.", "The dispersion's lines are in the reciprocal axes of the conventional cell, and run from Γ up to the wave that doubles the primitive cell. A point with * is interpolated, which is least sure for the lowest branches, and can make a real mode imaginary. At ζ = 0 the longitudinal modes have their shift for that direction. The moments make some equivalent directions unlike. Each line is only one of those, and its indices don't say which.", "Our tests of these vibrations against measurement had no crystal with a partly filled 4f shell in the core.", "The values leave out spin–orbit coupling.", "The remaining notes are on the crystal's structure and ground state.", "Sm is calculated as trivalent, with its 4f electrons held in the core, so their moment and levels are left out. Its PAW file is pslibrary's, regenerated with an added f projector that was set by agreement with VASP.", "Sm's empty 4f level may really lie below the conduction band, and narrow the gap.", "In our tests on oxides, the gap in r²SCAN with a U missed measured ones by 0.5 eV on average, and was about as often too wide as too narrow.", "The ground state's values with spin–orbit coupling are our DFT code's without it, plus the changes that VASP finds in r²SCAN+U, since our DFT code can't add it with our PAW files that hold 4f electrons in the core.", "r²SCAN+U can choose the wrong magnetic order, or give one to a crystal that really has none."], "structure": {"cell": {"a": 5.144, "c": 10.007}, "sites": [["Sm", "2b", 0, 0, 0], ["Cr", "2c", "1/3", "2/3", 0.25], ["Te", "2d", "2/3", "1/3", 0.25], ["O", "12i", 0.009, 0.3702, 0.6427]], "relaxed_in": "r²SCAN+U (U = 1 eV on Cr)", "starting_structure": "a calculated one from the Materials Project"}, "values": {"has_imaginary_modes": false, "highest_frequency_cm-1": 741, "optical_frequencies_at_gamma_cm-1": [103, 103, 103, 103, 134, 134, 139, 140, 182, 216, 216, 217, 218, 251, 251, 284, 316, 328, 328, 335, 344, 344, 365, 375, 375, 381, 381, 468, 468, 482, 482, 499, 500, 507, 508, 529, 551, 576, 576, 589, 593, 605, 605, 609, 662, 662, 680, 680, 713, 717, 740], "frequencies_at_zone_boundary_cm-1": {"M": [45, 78, 90, 106, 106, 113, 122, 125, 145, 145, 168, 182, 200, 207, 247, 252, 257, 261, 298, 299, 300, 305, 309, 316, 323, 327, 381, 383, 386, 392, 486, 492, 493, 493, 500, 509, 516, 524, 529, 535, 590, 598, 615, 620, 623, 625, 638, 641, 663, 663, 703, 706, 717, 721], "A": [58, 58, 58, 58, 89, 89, 127, 127, 127, 127, 187, 187, 222, 222, 233, 233, 234, 234, 302, 302, 337, 337, 337, 337, 355, 355, 378, 378, 378, 378, 474, 474, 474, 474, 504, 504, 505, 505, 553, 553, 589, 589, 589, 589, 591, 591, 673, 673, 673, 673, 715, 715, 739, 739], "L": [80, 80, 93, 93, 102, 102, 121, 121, 146, 146, 174, 174, 203, 203, 247, 247, 264, 264, 299, 299, 303, 303, 310, 310, 326, 326, 383, 383, 388, 388, 489, 489, 494, 494, 504, 504, 521, 521, 532, 532, 599, 599, 615, 615, 625, 625, 629, 629, 671, 671, 705, 705, 718, 718]}, "dispersion_cm-1": {"(ζ, 0, 0)": {"ζ = 0": [0, 0, 0, 103, 103, 103, 103, 134, 139, 140, 160, 182, 216, 217, 218, 218, 251, 251, 284, 316, 328, 335, 344, 344, 344, 365, 375, 375, 381, 381, 468, 482, 482, 491, 499, 507, 508, 529, 551, 556, 576, 589, 593, 605, 605, 609, 620, 662, 680, 680, 713, 714, 717, 740], "ζ = 1/4*": [51, 71, 78, 101, 110, 111, 122, 125, 135, 143, 158, 180, 196, 203, 228, 237, 253, 253, 288, 309, 314, 328, 332, 337, 338, 348, 373, 379, 383, 384, 478, 487, 488, 494, 499, 504, 518, 524, 538, 545, 591, 594, 608, 608, 611, 614, 629, 651, 673, 675, 708, 710, 720, 726], "ζ = 1/2": [45, 78, 90, 106, 106, 113, 122, 125, 145, 145, 168, 182, 200, 207, 247, 252, 257, 261, 298, 299, 300, 305, 309, 316, 323, 327, 381, 383, 386, 392, 486, 492, 493, 493, 500, 509, 516, 524, 529, 535, 590, 598, 615, 620, 623, 625, 638, 641, 663, 663, 703, 706, 717, 721]}, "(ζ, ζ, 0)": {"ζ = 0": [0, 0, 0, 103, 103, 103, 103, 134, 139, 140, 160, 182, 216, 217, 218, 218, 251, 251, 284, 316, 328, 335, 344, 344, 344, 365, 375, 375, 381, 381, 468, 482, 482, 491, 499, 507, 508, 529, 551, 556, 576, 589, 593, 605, 605, 609, 620, 662, 680, 680, 713, 714, 717, 740], "ζ = 1/3*": [87, 87, 97, 97, 116, 127, 127, 129, 149, 149, 150, 158, 218, 220, 220, 226, 270, 270, 278, 278, 304, 304, 334, 340, 340, 342, 356, 356, 388, 396, 486, 487, 487, 491, 506, 513, 513, 518, 534, 534, 604, 613, 613, 616, 616, 623, 629, 630, 670, 671, 705, 706, 715, 717], "ζ = 1/2": [45, 78, 90, 106, 106, 113, 122, 125, 145, 145, 168, 182, 200, 207, 247, 252, 257, 261, 298, 299, 300, 305, 309, 316, 323, 327, 381, 383, 386, 392, 486, 492, 493, 493, 500, 509, 516, 524, 529, 535, 590, 598, 615, 620, 623, 625, 638, 641, 663, 663, 703, 706, 717, 721]}, "(0, 0, ζ)": {"ζ = 0": [0, 0, 0, 103, 103, 103, 103, 134, 134, 139, 179, 182, 216, 216, 217, 224, 251, 251, 302, 316, 328, 329, 335, 344, 344, 365, 375, 375, 381, 381, 468, 468, 482, 482, 499, 500, 507, 508, 551, 554, 576, 576, 589, 593, 605, 605, 662, 662, 680, 680, 713, 717, 727, 740], "ζ = 1/4*": [30, 30, 47, 83, 83, 117, 117, 123, 133, 133, 182, 187, 219, 221, 221, 223, 246, 246, 301, 309, 331, 331, 342, 342, 343, 363, 376, 376, 380, 380, 469, 470, 479, 479, 501, 501, 506, 507, 552, 553, 579, 579, 590, 593, 600, 600, 666, 666, 678, 678, 713, 716, 732, 741], "ζ = 1/2": [58, 58, 58, 58, 89, 89, 127, 127, 127, 127, 187, 187, 222, 222, 233, 233, 234, 234, 302, 302, 337, 337, 337, 337, 355, 355, 378, 378, 378, 378, 474, 474, 474, 474, 504, 504, 505, 505, 553, 553, 589, 589, 589, 589, 591, 591, 673, 673, 673, 673, 715, 715, 739, 739]}}, "density_of_states": {"bin_width_cm-1": 40, "percent_of_modes": [0, 3, 8, 7, 5, 5, 5, 7, 7, 7, 0, 1, 12, 5, 4, 9, 5, 5, 2]}, "mean_frequency_cm-1": 390, "mean_frequency_by_element_cm-1": {"Sm": 123, "Cr": 330, "Te": 261, "O": 466}, "debye_temperature_of_the_mean_frequency_K": 749, "widest_gap_cm-1": 68, "branch_groups": [{"branches": 30, "range_cm-1": [0, 400], "kinetic_energy_percent": {"O": 48, "Sm": 20, "Te": 17, "Cr": 15}}, {"branches": 10, "range_cm-1": [468, 556], "kinetic_energy_percent": {"O": 87, "Cr": 11}}, {"branches": 14, "range_cm-1": [576, 741], "kinetic_energy_percent": {"O": 93}}], "zero_point_energy_meV_per_atom": 72.6, "vibrational_free_energy_meV_per_atom": {"50 K": 72, "100 K": 71, "200 K": 63, "298 K": 48, "600 K": -32, "1000 K": -193}, "vibrational_entropy_J_per_K_mol_atoms": {"50 K": 1.2, "100 K": 4.3, "200 K": 11.3, "298 K": 17.8, "600 K": 32.3, "1000 K": 44.4}, "isochoric_heat_capacity_J_per_K_mol_atoms": {"50 K": 2.6, "100 K": 6.8, "200 K": 13.9, "298 K": 18.2, "600 K": 22.8, "1000 K": 24.1}, "isochoric_specific_heat_at_298_K_J_per_g_K": 0.385, "mean_on_site_force_constant_N_per_m": {"Sm": 170, "Cr": 397, "Te": 750, "O": 235}, "rms_displacement_along_one_axis_at_298_K_Å": {"Sm": 0.071, "Cr": 0.061, "Te": 0.056, "O": 0.079}, "rms_displacement_along_one_axis_at_0_K_Å": {"Sm": 0.033, "Cr": 0.036, "Te": 0.028, "O": 0.054}, "rms_displacement_by_axis_at_298_K_Å": {"Sm": {"c": 0.061, "perpendicular to c": 0.075}, "Cr": {"c": 0.069, "perpendicular to c": 0.056}, "Te": {"c": 0.061, "perpendicular to c": 0.053}, "O": {"c": 0.082, "perpendicular to c": 0.077}}}, "ground_state": {"method": "r²SCAN+U", "program": "our DFT code", "energy_above_hull_meV_per_atom": 0, "magnetic_order_without_4f_moments": "antiferromagnetic"}, "notes_on_the_results": {"notes": ["The optical frequencies at Γ are without the shift of the longitudinal modes, which takes none above the highest.", "The zone's boundary is listed only where a wave doubles the cell. The softest mode there has 61% of its kinetic energy on Sm, 19% on Te and 13% on O, and moves the atoms mostly perpendicular to c. Sm moves furthest.", "The forces are those of its calculated antiferromagnetic order at 0 K."]}, "run_times": {"this_property": ["Our DFT code, r²SCAN+U single point, 134 runs (spin-polarised): from 26 s (36 atoms, 32 k-points) to 3.0 min (72 atoms, 16 k-points) on 16 vCPUs, summing to 2.4 h.", "Our DFT code, PBEsol+U single point (36 atoms, 24 k-points, spin-polarised): 59 s on 4 vCPUs (AMD EPYC).", "Our DFT code, PBEsol+U single point (36 atoms, 90 k-points, spin-polarised): 47 s on 16 vCPUs (AMD EPYC).", "Our DFT code, PBEsol+U relaxation (36 atoms, 24 k-points, spin-polarised, 6 steps): 91 s on 16 vCPUs (AMD EPYC).", "Our DFT code, PBEsol+U single point with band energies, 3 runs (36 atoms, 90 k-points, spin-polarised): from 46 s (bands at 10 k-points) to 91 s (bands at 75 k-points) on 16 vCPUs (AMD EPYC), summing to 3.4 min.", "Our DFT code, PBEsol+U DFPT permittivity and Born charges with their ground state (36 atoms, 45 k-points, 96-point k-mesh for the field's response in a reduced basis, spin-polarised): 13 min on 16 vCPUs (AMD EPYC).", "phonopy, phonon spectrum and thermal properties from given force constants (18 atoms): 9 s on 4 vCPUs (AMD EPYC).", "phonopy, phonon density of states from given force constants (18 atoms): 5 s on 4 vCPUs (AMD EPYC).", "phonopy, phonon dispersion from given force constants (18 atoms): 1 s on 4 vCPUs (AMD EPYC).", "Together these used 43 vCPU-hours."]}}